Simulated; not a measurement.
{"material": "A monolayer of Ge₂STe (Ge and S above, Ge and Te below), of SnS's type", "series": ["Monolayers of SnS's type, with X and S above, X and Te below: the element X changes", "Monolayers of SnS's type, with Ge and X above, Ge and Te below: the element X changes", "Monolayers of SnS's type, with Ge and S above, Ge and X below: the element X changes"], "method": "Plane-wave PAW DFT in VASP, with static nuclei and a dipole correction, for a free-standing layer. It's relaxed in r²SCAN+rVV10 at 600 eV and 10×10 k-points, and everything is relaxed again in each of r²SCAN, PBEsol and LDA. In PBEsol and LDA, in which some of its forms have small gaps, the energies of its path and forms are instead from single points on those structures, with 20×20 k-points. The polar form's lattice is relaxed. HSE06 gives single points on the r²SCAN+rVV10 structures, at 350 eV and 8×8 k-points. Levels are generalised Kohn–Sham ones, on the mesh and the lines of symmetry, or for HSE06 on its mesh and at the main method's edges and valleys. Spin–orbit coupling is left out unless it's named, and starts with spin were tried in r²SCAN+rVV10. The layer's type of structure is assumed, and it may never have been made in that form. The polar form is tested by shaking it and relaxing it again without symmetry, in one cell. A reversal is the same in every cell, on the polar form's lattice. Its path is a climbing-image elastic band without symmetry, by way of the lowest of several forms that lie midway between the polarities. Any other of those that lies under that band's top gets a band too, and the lowest top, to within 1%, is the barrier. It's tested for a lower way beside it, by its curvatures or, if it's a midway form, by a shake. HSE06's barrier is only the highest of its energies at the summits and wells of r²SCAN+rVV10's path, and not its own saddle's. Real layers switch by nuclei and moving walls, so the barrier gives no coercive field or Curie temperature. The FFT grids are set by hand, so that compared runs share them, and VASP warns wherever one is under its accurate size.", "definitions": "The layer has two puckered planes, in a rectangular cell of 4 atoms. Its polar shift is the metals' along x (armchair), against the chalcogens that they face across the layer. The polarisation is the dipole per area, from Berry phases on the straight way from no shift, and the effective charge is a metal's share of that dipole over the shift. The potential's step is the electrostatic potential in the vacuum above less that below, and so is positive where the dipole points up. An electron's vacuum level is that much higher below than above. The barrier is the top of the path over the polar form, with that form's lattice held. A free lattice could instead turn its polar axis by way of the form with the shift along the diagonal, which lies far lower.", "known_errors": ["Against measurements, r²SCAN+rVV10's mean absolute error, as a share of their mean, is 0.4% for lattice constants (16 values; 8% in changes between like cases, with 15 of 16 the right way; mark met); 21% for polar displacements in the types of NbOI₂ and CuInP₂S₆ (8 values, mostly too low; 33% in changes between like cases, with 5 of 5 the right way; mark missed); 5% for the metals' pairing in NbOI₂'s type (3 values, mostly too high; 16% in changes between like cases, with 3 of 3 the right way; mark met); and it's right on whether one cell is polar, antipolar or centred for 17 of 17 compounds (mark met). The marks are our own, and were set beforehand. Nearly all those measurements are of bulk crystals, and some at room temperature. They don't include the lattices of SnS, SnSe, GeS or GeSe, on which the methods differ far more.", "Polarisations and barriers weren't checked against measurements. In an early sample of these monolayers, r²SCAN+rVV10's barriers differ from the RPA's by 4.6% (4 cases, mostly above, and 8% at worst). A barrier depends steeply on the lattice. Repeats with other shakes and four times the search found no lower form, and moved the relaxed barriers by up to 0.2 meV a cell in SnS, GeSe and In₂Se₃, and 2.5 meV (0.9%) in CuInP₂S₆.", "In an early sample, Quantum ESPRESSO differs from VASP by 0.1% (2 cases, mostly below, and 0.8% at worst) in the polarisation, and 3.0% (2 cases, and 47% at worst) in the barrier. Each such percentage is the sum of the differences' sizes over the sum of the values'. A later case can differ by more than the sample's worst.", "Band edges and gaps weren't checked against measurements. These methods' gaps, HSE06's included, are usually under a free layer's quasiparticle gap."], "doubts": ["Some of these results are doubtful; see the notes after them."], "verdict": {"r²SCAN+rVV10": "The polar form is a local minimum.", "r²SCAN": "The polar form is a local minimum.", "PBEsol": "The polar form is a local minimum.", "LDA": "The polar form is a local minimum.", "methods_agree_on_whether_it_has_a_stable_polar_form": "yes", "lower_forms": "Another form, listed below or met on the path of reversal, lies under it by at least 126 meV a cell in r²SCAN+rVV10, 98 meV a cell in r²SCAN, 49 meV a cell in PBEsol and 34 meV a cell in LDA."}, "form_relaxed_from_a_polar_start": {"r²SCAN+rVV10": {"lattice_A": [4.556, 3.893], "thickness_A": 2.66, "polar_shift_A": 0.535}, "r²SCAN": {"lattice_A": [4.74, 3.861], "thickness_A": 2.64, "polar_shift_A": 0.628}, "PBEsol": {"lattice_A": [4.245, 3.961], "thickness_A": 2.69, "polar_shift_A": 0.353}, "LDA": {"lattice_A": [4.189, 3.932], "thickness_A": 2.68, "polar_shift_A": 0.336}, "r²SCAN+rVV10_bonds_A": ["Ge: 1 S at 2.36, 2 Te at 2.74, 2 Te at 3.28", "Ge: 2 S at 2.50, 1 Te at 2.75, 2 S at 3.57"], "polarisation_pC_per_m": {"r²SCAN+rVV10": 463.0, "r²SCAN": 490.0, "PBEsol": 355.0, "LDA": 359.0, "HSE06": 456.0}, "effective_charge_e": {"r²SCAN+rVV10": 4.8, "r²SCAN": 4.5, "PBEsol": 5.3, "LDA": 5.5, "HSE06": 4.7}, "potential's_step_V": {"r²SCAN+rVV10": -0.071, "r²SCAN": -0.058, "PBEsol": -0.082, "LDA": -0.098, "HSE06": -0.015}, "gap_eV": {"r²SCAN+rVV10": 1.158, "r²SCAN": 1.396, "PBEsol": 0.72, "PBEsol with spin–orbit coupling": 0.669, "LDA": 0.643, "HSE06": 1.401}, "valence_and_conduction_edges_against_the_vacuum_above_eV": {"r²SCAN+rVV10": [-4.581, -3.423], "r²SCAN": [-4.758, -3.362], "PBEsol": [-4.309, -3.59], "PBEsol with spin–orbit coupling": [-4.278, -3.609], "LDA": [-4.431, -3.788], "HSE06": [-4.612, -3.212]}, "their_places": {"r²SCAN+rVV10": ["0.80 of the way from Γ to X", "Y"], "PBEsol with spin–orbit coupling": ["0.79 of the way from Γ to X", "0.15 of the way from X to S"], "HSE06": ["0.83 of the way from Γ to X", "Y"]}}, "other_forms'_energies_on_that_lattice_meV_per_cell": {"with no polar shift": {"r²SCAN+rVV10": 496.58, "r²SCAN": 709.82, "PBEsol": 160.59, "LDA": 144.39, "HSE06": 494.91}, "with the shift turned along y": {"r²SCAN+rVV10": 400.15, "r²SCAN": 603.03, "PBEsol": 107.61, "LDA": 95.39}, "with the cell's two metals shifted opposite ways": {"r²SCAN+rVV10": "relaxes to the polar form", "r²SCAN": 211.25, "PBEsol": "relaxes to the polar form", "LDA": "relaxes to the polar form"}, "relaxed from a start with the two planes slid opposite ways, and the metals close together between the chalcogens": {"r²SCAN+rVV10": -126.16, "r²SCAN": -98.04, "PBEsol": -49.37, "LDA": -34.28}}, "other_forms'_energies_on_their_own_lattices_meV_per_cell": {"with no polar shift": {"r²SCAN+rVV10": 220.67, "r²SCAN": 259.09, "PBEsol": 95.35, "LDA": 88.18}, "with the shift along the diagonal": {"r²SCAN+rVV10": 77.15, "r²SCAN": 97.31, "PBEsol": 26.51, "LDA": 24.68}}, "reversal_with_the_lattice_held": {"barrier_meV_per_cell": {"r²SCAN+rVV10": 397.83, "r²SCAN": 560.96, "PBEsol": 107.86, "LDA": 95.57, "HSE06": 401.21}, "methods_agree_that_the_top_is_above_the_polar_form": "yes", "route": {"r²SCAN+rVV10": "Relaxed along its whole length. At its top the upper and lower metals' shifts are 0.00 and −0.13 Å along x, and their mean is 0.30 Å along y.", "r²SCAN": "Relaxed along its whole length. At its top the upper and lower metals' shifts are −0.10 and −0.18 Å along x, and their mean is 0.34 Å along y.", "PBEsol": "Relaxed along its whole length. At its top the shift is turned along y.", "LDA": "Relaxed along its whole length. At its top the shift is turned along y."}, "r²SCAN+rVV10_path": {"note": "The band also made a detour and came back. Those images are left out, and the short cut that this leaves wasn't relaxed.", "distance_over_all_atoms_A": [0.0, 0.3, 0.78, 1.18, 1.57], "energy_meV_per_cell": [0.0, 144.2, 397.8, 184.6, 0.2], "polar_shift_A": [0.54, 0.36, -0.06, -0.37, -0.53], "bonds_at_the_top_A": ["Ge: 1 S at 2.32, 1 Te at 2.84, 1 Te at 2.90, 1 Te at 3.13, 1 Te at 3.19", "Ge: 1 S at 2.61, 1 Te at 2.70, 1 S at 2.73, 1 S at 3.34, 1 S at 3.43"], "largest_force_left_at_the_top_eV_per_A": 0.018}}, "other_forms_in_larger_cells": {"search": "The learned potential PET-MAD relaxed 96 shaken starts in cells of 1×1, 2×1, 1×2, 3×1 and 2×2, on the polar form's lattice. r²SCAN+rVV10 then roughly relaxed its lowest other forms, which can lead back to one that is listed above.", "r²SCAN+rVV10": [{"cell": "2×2", "energy_over_the_polar_form_meV_per_cell": 86.0, "space_group_within_0.1_A": "Cm", "size_of_its_step_V": 0.1, "thickness_A": 2.93}, {"cell": "2×2", "energy_over_the_polar_form_meV_per_cell": 78.0, "space_group_within_0.1_A": "Cmm2", "size_of_its_step_V": 0.01, "thickness_A": 2.67}]}, "r²SCAN+rVV10_structure_relaxed_from_a_polar_start": {"cell_A": [[4.5557, 0.0, 0.0], [0.0, 3.8925, 0.0], [0.0, 0.0, 17.0]], "fractional_positions": {"Ge": "0.1401 0.0000 0.5792; 0.5683 0.5000 0.4328", "S": "0.4829 0.5000 0.5700", "Te": "0.9905 0.0000 0.4228"}}, "notes_on_the_results": {"doubts": ["In r²SCAN+rVV10, r²SCAN, PBEsol and LDA the Berry phase can't be followed from no shift, as when the gap closes on the way. A polarisation is then given only if its last points are smooth, on the smallest branch that points the way in which it grows.", "In r²SCAN+rVV10, r²SCAN, PBEsol and LDA the gap closes with no polar shift or at the top, so those energies depend more on the k-mesh."]}, "run_times": ["r²SCAN+rVV10 relaxation in VASP, 12 runs (4 atoms): 179 to 2,006 s each on 16 vCPUs (AMD EPYC, Intel Xeon).", "r²SCAN+rVV10 single point and bands in VASP (4 atoms): 194 s on 32 vCPUs (AMD EPYC).", "r²SCAN+rVV10 relaxation in VASP (4 atoms): 670 s on 8 vCPUs (AMD EPYC).", "r²SCAN+rVV10 elastic band in VASP, 7 runs (4 atoms): 1,463 to 2,215 s each on 32 vCPUs (AMD EPYC).", "r²SCAN+rVV10 Berry phases in VASP (4 atoms): 467 s on 32 vCPUs (AMD EPYC).", "r²SCAN relaxation in VASP, 11 runs (4 atoms): 260 to 1,818 s each on 16 vCPUs (AMD EPYC, Intel Xeon).", "r²SCAN single point and bands in VASP (4 atoms): 197 s on 32 vCPUs (AMD EPYC).", "r²SCAN relaxation in VASP (4 atoms): 636 s on 8 vCPUs (AMD EPYC).", "r²SCAN elastic band in VASP, 7 runs (4 atoms): 1,816 to 2,368 s each on 32 vCPUs (AMD EPYC, Intel Xeon).", "r²SCAN Berry phases in VASP (4 atoms): 355 s on 32 vCPUs (AMD EPYC).", "PBEsol relaxation in VASP, 9 runs (4 atoms): 67 to 856 s each on 8 vCPUs (AMD EPYC, Intel Xeon).", "PBEsol single point and bands in VASP (4 atoms): 100 s on 16 vCPUs (Intel Xeon).", "PBEsol single point and bands with spin–orbit coupling in VASP (4 atoms): 326 s on 32 vCPUs (AMD EPYC).", "PBEsol relaxation in VASP, 2 runs (4 atoms): 310 to 781 s each on 16 vCPUs (AMD EPYC).", "PBEsol elastic band in VASP (4 atoms): 896 s on 32 vCPUs (Intel Xeon).", "PBEsol Berry phases in VASP (4 atoms): 272 s on 16 vCPUs (AMD EPYC).", "PBEsol single points in VASP, 9 runs (4 atoms): 82 to 191 s each on 16 vCPUs (AMD EPYC, Intel Xeon).", "PBEsol single points in VASP, 9 runs (4 atoms): 75 to 148 s each on 32 vCPUs (AMD EPYC, Intel Xeon).", "LDA relaxation in VASP, 9 runs (4 atoms): 53 to 1,147 s each on 8 vCPUs (AMD EPYC, Intel Xeon).", "LDA single point and bands in VASP (4 atoms): 97 s on 16 vCPUs (AMD EPYC).", "LDA relaxation in VASP, 2 runs (4 atoms): 371 to 647 s each on 16 vCPUs (AMD EPYC).", "LDA elastic band in VASP (4 atoms): 707 s on 32 vCPUs (Intel Xeon).", "LDA Berry phases in VASP (4 atoms): 433 s on 16 vCPUs (AMD EPYC).", "LDA single points in VASP, 9 runs (4 atoms): 52 to 184 s each on 16 vCPUs (AMD EPYC, Intel Xeon).", "LDA single points in VASP, 9 runs (4 atoms): 82 to 154 s each on 32 vCPUs (AMD EPYC, Intel Xeon).", "HSE06 single point in VASP, 7 runs (4 atoms): 903 to 2,985 s each on 32 vCPUs (AMD EPYC, Intel Xeon).", "r²SCAN+rVV10 single points with spin in VASP, 2 runs (4 atoms): 470 to 792 s each on 16 vCPUs (AMD EPYC, Intel Xeon).", "HSE06 Berry phases in VASP (4 atoms): 660 s on 16 vCPUs (Intel Xeon).", "a search for other forms with the learned potential PET-MAD (16 atoms): 85 s on 16 vCPUs (AMD EPYC).", "r²SCAN+rVV10 relaxation in VASP, 2 runs (16 atoms): 975 to 1,261 s each on 32 vCPUs (AMD EPYC).", "r²SCAN+rVV10 single points in VASP (16 atoms): 390 s on 32 vCPUs (AMD EPYC)."]}